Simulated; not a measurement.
{"formula": "ZrTaAlC", "space_group": "P-3m1", "property": "optical response and colour of a metal", "method": {"name": "r²SCAN", "program": "dft", "known_error": "In our tests on 21 metals, its reflectance near 633 nm missed the measured one by 4 percentage points in the median, but by 19 to 28 in copper, TiN and AuAl₂, and in an earlier test by 38 in VN."}, "notes": ["The spectrum is that of independent particles, without local fields or spin–orbit coupling. The free electrons' damping isn't calculated, but taken as 0.1 eV. The transitions between bands are smeared by 0.1 eV, and their lifetimes, which would smooth peaks and dips, are left out.", "A reflectance is a flat surface's at normal incidence, and the colour is that of its mirror reflection in daylight. They and ε are means over polarisations. The film is free-standing and has that mean ε, and the sunlight is AM1.5G. The sphere is far smaller than the wavelength, and a value for a range is a mean over photon energy. The dip is the lowest clear local minimum from 390 to 750 nm, and its place is only rough.", "The lowest plasmon is taken as the first energy at which ε₁ rises through zero with an ε₂ under 2, or under 5 if that zero is sharp. The strongest peak of energy loss can lie far higher. Over 8 eV ε₁ often grazes zero, so the plasmon can be many eV wide, and another zero could have counted. Its energy hasn't been tested against measurement."], "structure": {"cell": {"a": 3.195, "c": 14.226}, "sites": [["Zr", "2d", "1/3", "2/3", 0.0917], ["Ta", "2d", "1/3", "2/3", 0.4154], ["Al", "2d", "1/3", "2/3", 0.7401], ["C", "1a", 0, 0, 0], ["C", "1b", 0, 0, 0.5]], "relaxed_in": "r²SCAN", "starting_structure": "a calculated one from the Open Quantum Materials Database"}, "values": {"unscreened_plasma_energy_of_free_electrons_eV": 3.35, "least_unscreened_plasma_energy_over_polarisations_eV": 2.46, "polarisation_of_plasmon_and_onset": "across c", "lowest_plasmon_eV": 18.78, "interband_onset_eV": null, "reflectance_percent": {"450 nm": 44, "550 nm": 43, "633 nm": 46, "650 nm": 47}, "permittivity_at_633_nm": {"ε1": 4.0, "ε2": 15}, "dip_in_reflectance": {"wavelength_nm": 540, "reflectance_percent": 43}, "interband_ε2": {"0.5 eV": 52, "0.75 eV": 36, "1 eV": 27, "1.25 eV": 24, "1.5 eV": 21, "2 eV": 14, "3 eV": 18, "5 eV": 11}, "colour_CIELAB": {"L*": 72, "a*": 3, "b*": -1, "C*": 3}, "sunlight_absorbed_by_an_opaque_piece_percent": 49, "daylight_through_a_10_nm_film_percent": 31, "width_of_hyperbolic_range_eV": 0.0, "absorption_of_a_small_sphere_in_water_um2_per_um3": {"400 to 700 nm": 13, "700 to 1350 nm": 5.9}, "mean_interband_ε2_from_800_to_2500_nm": 30}, "ground_state": {"method": "r²SCAN", "program": "dft", "energy_above_hull_meV_per_atom": 102, "magnetic_order": "none"}, "notes_on_the_results": {"notes": ["The free electrons' plasma energy is 3.35 eV (3.7 across c and 2.5 along c). The plasmon is given for light polarised across c, where the crystal conducts best. That polarisation's ε₁ first rises through zero at 0.99 eV, but with an ε₂ of 32 that is too damped to count as a plasmon. The lowest zero that is sharp, or has little loss, is the plasmon at 18.78 eV.", "Up to 8 eV, the mean ε₂ of the transitions between bands has a local peak of 18 at 3.0 eV. For light polarised across c, the ε₂ of the transitions between bands is already over 1 at 0.3 eV, the lowest energy that is looked at, so no onset is given. A clear window, in which it stays under 1 just above the plasmon, is looked for only where the plasmon lies under 5 eV.", "The absorption of a small sphere of it in water has no strong, clear peak between 0.5 and 5 eV, but rises to 38 μm² per μm³ by 5 eV. The sphere's plasmon needs ε₁ near −3.5 and a small ε₂.", "From 5.15 eV to 6.76 eV, ε₁ is negative for one polarisation and positive for another, and that is the widest of several such stretches. But to count as hyperbolic it has to be larger in size than ε₂ in both, and no such range is 0.05 eV wide. Within that stretch it comes nearest at 5.56 eV, where ε is −2.5 + 10i across c and 2.7 + 11i along c."]}, "run_times": {"this_property": ["r²SCAN single point with independent-particle optics (8 atoms, 576 k-points, 92 bands, k·p interpolation between the k-points): 84 s on 4 vCPUs (Intel Xeon)."]}}